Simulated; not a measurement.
{"formula": "Y7Pt2Se2", "space_group": "Imm2", "property": "relaxed structure and formation energy", "method": {"name": "r²SCAN", "program": "dft", "known_error": "On alloys and other crystals with few anions or none in our tests, it missed measured formation enthalpies by 0.05 eV per atom and volumes by 1.5% on average. Its competing phases and elements may have used any of our builds. Put on one zero, their energies agreed within 0.13 meV per atom in nine of ten, but about one magnetic run in fifty ended in another state."}, "notes": ["A learned potential took the relaxation's first steps, and DFT finished it. No distortion of lower symmetry was looked for, except any that an order of spins or orbitals brings, so the crystal may be unstable against one.", "The values with spin–orbit coupling rest on a further run, with no atom moved. All the others leave it out.", "The hull is built from a list of measured and predicted phases of these elements, in the same method. Most of those were relaxed by a learned potential and then loosely by DFT, which in a few left the potential's cell as it was.", "In our tests the cohesive energies of 22 transition metals missed by 0.4 eV per atom on average, and a compound carries its elements' errors in proportion.", "The states at the Fermi level are averaged over about 0.1 eV.", "A label such as Y1 counts that element's sites, in the structure's order.", "The formation energy is relative to hcp Y (ferromagnetic in r²SCAN, unlike the real metal; the moments lower that metal by about 40 meV per Y atom), fcc Pt and trigonal Se.", "Our list of phases has no other structure of this formula, so none was compared."], "values": {"formation_energy_eV_per_atom": -1.273, "energy_above_hull_meV_per_atom": 18, "cohesive_energy_eV_per_atom": 5.39, "band_gap_eV": 0.0, "states_at_fermi_level_per_eV_per_atom": 0.72, "unenhanced_sommerfeld_coefficient_mJ_per_K2_per_mol_of_atoms": 1.7, "density_g_per_cm3": 6.9, "volume_Å3_per_atom": 25.61, "magnetic_order": "none", "formation_energy_with_spin_orbit_eV_per_atom": -1.271, "band_gap_with_spin_orbit_eV": 0.0, "states_at_fermi_level_with_spin_orbit_per_eV_per_atom": 0.7, "dimensions_of_bonding": 3, "is_polar": true, "nearest_neighbours_Å": {"Y–Pt": 2.86, "Y–Se": 2.99}, "neighbours": {"Y1": "3 Se (2 at 3.04 and 1 at 3.32 Å), 10 Y (4 at 3.57, 4 at 3.69 and 2 at 3.91 Å) and 2 Pt at 3.76 Å", "Y2": "2 Pt at 2.88 Å, 3 Se (1 at 2.99 and 2 at 3.06 Å) and 3 Y (2 at 3.49 and 1 at 3.57 Å)", "Y3": "3 Pt (2 at 2.86 and 1 at 3.05 Å), 1 Se at 3.09 Å and 8 Y at 3.47 to 3.64 Å", "Y4": "3 Pt (2 at 2.93 and 1 at 3.75 Å), 2 Se at 3.00 Å and 5 Y (1 at 3.47, 2 at 3.64 and 2 at 3.69 Å)", "Pt": "9 Y (7 at 2.86 to 3.05 and 2 at 3.75 to 3.76 Å)", "Se1": "7 Y (2 at 2.99, 4 at 3.00 and 1 at 3.32 Å)", "Se2": "8 Y (2 at 3.04, 4 at 3.06 and 2 at 3.09 Å)"}, "shortest_distances_of_other_pairs_Å": {"Pt–Pt": 3.91}, "lowest_mixture_of_other_formulas": [{"formula": "Y3Pt", "space_group": "Pnma", "share_of_atoms": 0.509, "formation_energy_eV_per_atom": -0.756, "structure_is_from": "the Materials Project"}, {"formula": "Y6PtSe5", "space_group": "C2/m", "share_of_atoms": 0.436, "formation_energy_eV_per_atom": -1.953, "structure_is_from": "Alexandria"}, {"formula": "Y2Pt", "space_group": "Pnma", "share_of_atoms": 0.054, "formation_energy_eV_per_atom": -0.998, "structure_is_from": "the Materials Project"}], "energy_above_that_mixture_meV_per_atom": 18}, "structure": {"cell": {"a": 3.912, "b": 15.272, "c": 9.432}, "sites": [["Y", "2a", 0, 0, 0], ["Y", "4d", 0, 0.1219, 0.3999], ["Y", "4d", 0, 0.3164, 0.6095], ["Y", "4d", 0, 0.3651, 0.2506], ["Pt", "4d", 0, 0.2398, 0.9083], ["Se", "2a", 0, 0, 0.6476], ["Se", "2b", 0, 0.5, 0.7474]], "relaxed_in": "r²SCAN", "before_relaxation": {"source": "a calculated one, made by putting other elements into a structure from the Materials Project or the Crystallography Open Database and relaxing it with the learned potential PET-OMat", "space_group": "Imm2", "cell": {"a": 3.891, "b": 15.298, "c": 9.448}, "sites": [["Y", "2a", 0, 0, 0], ["Y", "4d", 0, 0.1208, 0.4031], ["Y", "4d", 0, 0.3161, 0.6106], ["Y", "4d", 0, 0.3672, 0.2503], ["Pt", "4d", 0, 0.2391, 0.907], ["Se", "2a", 0, 0, 0.6515], ["Se", "2b", 0, 0.5, 0.7478]]}}, "notes_on_the_results": {"notes": ["Through its 1 to 3 Se, each Y shares a face with 0 to 1 Y, edges with 0 to 2 Y, and corners with 7 to 16 Y (Y–Se–Y 69 to 142°). That count leaves out Pt.", "The relaxed crystal is itself among the listed phases, one built by analogy with a form of Lu₇Pt₂Se₂.", "No lower state came from starting with parallel or opposed spins. The relaxation ended with a net 0.25 μB in its cell of 11 atoms, which counts as only a trace, so the final run had no spin."]}, "run_times": {"relaxation_and_ground_state": ["The learned potential PET-MAD, first guess at the structure, which DFT may not use (11 atoms): 10 s on 4 vCPUs (Intel Xeon).", "r²SCAN single point, 10 runs (11 atoms): from 19 s (135 k-points, light settings) to 79 s (135 k-points, spin-polarised, light settings) on 4 vCPUs (AMD EPYC), summing to 8.9 min.", "r²SCAN single point, 3 runs (spin-polarised, light settings): from 19 s (11 atoms, 135 k-points) to 1.8 min (22 atoms, 80 k-points) on 16 vCPUs (AMD EPYC), summing to 2.7 min.", "r²SCAN relaxation, 2 runs (11 atoms, 144 k-points, spin-polarised): 45 s (5 steps) and 49 s (6 steps) on 16 vCPUs (AMD EPYC).", "r²SCAN single point with band energies (11 atoms, 192 k-points, bands at 160 k-points): 23 s on 16 vCPUs (AMD EPYC).", "r²SCAN single point with density of states (11 atoms, 81 k-points, 648-point k-mesh for the density of states): 14 s on 16 vCPUs (AMD EPYC).", "r²SCAN+SOC single point with density of states (11 atoms, 81 k-points, 648-point k-mesh for the density of states): 43 s on 16 vCPUs (AMD EPYC).", "Together these used 2.1 vCPU-hours."]}}